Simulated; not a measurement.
{"formula": "AlTiN2", "space_group": "P4/mmm", "property": "core-level shift in X-ray photoemission", "of": {"line": "Ti 2p", "reference": "titanium, in space group 194"}, "method": {"name": "r²SCAN without spin–orbit coupling, with a core electron lifted to the Fermi level on one atom in a supercell of 64 atoms, and the valence electrons relaxed (ΔSCF). Our own script subtracts the reference crystal's result", "program": "VASP 6.6.1", "known_error": "In our tests on 43 lines of metals it missed the measured shifts by 0.3 eV on average, and Pd's and Pt's in intermetallics were about 0.6 too high."}, "notes": ["A positive shift is a higher binding energy than the reference's. The initial-state part is from the level's depth in the ground state, and the screening part is positive where the hole is screened less well than in the reference. Satellites, vibrations and surfaces are left out.", "The level's depth is from the crystal's own cell, and the screening part from two runs of the supercell with the same settings, with the hole and without. There the hole's atom is a species of its own, and the others may have softer PAW files.", "The reference was calculated at its measured structure."], "caution": "The crystal's structure or ground state is in some doubt; see the notes after the results.", "values": {"binding_energy_from_the_fermi_level_eV": 454.63, "binding_energy_shift_eV": 0.83, "initial_state_part_eV": 1.05, "screening_part_eV": -0.21, "counted_from": "the Fermi level", "reference_counted_from": "the Fermi level"}, "structure": {"cell": {"a": 2.927, "c": 4.204}, "sites": [["Al", "1a", 0, 0, 0], ["Ti", "1d", 0.5, 0.5, 0.5], ["N", "1b", 0, 0, 0.5], ["N", "1c", 0.5, 0.5, 0]], "relaxed_in": "r²SCAN", "starting_structure": "an ordered model of a disordered alloy, made by putting other elements into a structure from the Materials Project or the Crystallography Open Database and relaxing it with the learned potential PET-OMat"}, "ground_state": {"method": "r²SCAN", "program": "our DFT code", "energy_above_hull_meV_per_atom": 267, "magnetic_order": "none"}, "notes_on_the_results": {"notes": ["The remaining notes are on the crystal's structure and ground state.", "Another structure of this formula, one from the Materials Project in space group R-3m, lies 50 meV per atom below the crystal."]}, "run_times": {"this_property": ["VASP, r²SCAN ground state with its core levels, 2 runs: 37 s (2 atoms, 6,776 k-points) and 50 s (4 atoms, 5,632 k-points) on 16 vCPUs (AMD EPYC).", "VASP, r²SCAN ΔSCF core-level binding energy from a ground state and a core-hole run, 2 runs: 8.3 min (36 atoms, 4×4×4 k-mesh) and 9.2 min (64 atoms, 45 k-points) on 16 vCPUs.", "Together these used 5.1 vCPU-hours.", "Its runs, timed or not, include those on its reference."]}}